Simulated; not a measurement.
{"material": "amorphous SiO₂/largely crystalline HfO₂ with an oxide layer of 75% Sn and 25% Tc", "family": "dipole layers between amorphous silica and largely crystalline hafnia", "design": {"dopant": "Tc", "codopant": "Sn", "share": 75}, "added_cations_1e14_per_cm2": {"Sn": 5.44, "Tc": 1.81}, "method": "Learned potentials made this structure. NEP89 quenched the two films, and PET-MAD relaxed them, and then, with every mass set to 25 u, melted the middle of the stack at 5000 K, held it at 3200 K for 4.5 ps, cooled it to 1400 K in 9 ps and then to 100 K, and relaxed it. r²SCAN at 500 eV (PAW, Γ point, dipole correction) then relaxed it for up to 12 steps, towards 0.12 eV/Å. Atoms tagged 0 stayed where the potentials put them, and those tagged 2 moved as one body. The undoped stacks' and crystalline oxides' values were calculated beforehand in the DFT code, with the same PAW files. A threshold shift is the vacuum step of a blank, which is the same stack with a layer of HfO₂, less this stack's. In trials with Tc alone, no chain of bonds joined the silica to the hafnia in 8 of 11 cells. The shift of such a cell is that of two separate faces with the oxide between them, and not of a bonded gate stack.", "check_against_measurements": "This method missed its check: for six elements, differences between mean shifts were 0.32 V off, where 0.25 was allowed and predicting no change gives 0.44. That supports a large change's direction, and not its size. The other quantities are unchecked. No measured shift was compared for Sn. No measured shift was compared for Tc.", "limits": "There is no silicon channel, gate metal or fixed charge, and the layer was put at the interface by hand. The potentials have no explicit long-range electrostatics. PET-MAD's energies favour large dipoles more than r²SCAN's do, so it probably exaggerates differences between layers. The slab's free faces can set its gap. The melt's height is fixed by an assumed volume for each oxide, which the added thickness mostly repeats.", "note": "This is one small glass. Its step scatters from glass to glass by 0.6 to 1.2 V, depending on the layer, so only the mean of many is a prediction. A state's shares are as the DFT code divides it among the atoms, and another division would give other shares.", "zero_of_the_shifts": "The blank only adds HfO₂ to HfO₂, which should shift nothing, yet its vacuum step lies 0.26 ± 0.05 V from that of the stack with no layer, for an unknown cause. So the zero of these shifts is unsure by about that much, and those from the blank were mostly more negative than the measured ones.", "threshold_shift_of_all_cells_V": {"mean": 0.016, "standard_error": 0.079, "cells": 110, "mean_from_the_stack_with_no_layer": 0.303}, "r2SCAN": {"vacuum_step_hafnia_less_silica_eV": -2.118, "slab_gap_eV": 1.89, "highest_filled_state_shares": {"O": 0.97, "Si": 0.0, "Hf": 0.0, "Sn": 0.03, "Tc": 0.0}, "lowest_empty_state_shares": {"O": 0.49, "Si": 0.0, "Hf": 0.02, "Sn": 0.02, "Tc": 0.48}, "threshold_shift_V": 0.822, "largest_force_left_eV_per_angstrom": 0.425, "dopants": {"Sn": {"effective_coordination_number": 4.87, "oxygen_bond_angstrom": 2.038, "share_of_its_oxygens_on_Si": 0.2, "share_of_its_oxygens_on_Hf": 0.4}, "Tc": {"effective_coordination_number": 3.97, "oxygen_bond_angstrom": 1.733, "share_of_its_oxygens_on_Si": 0.0, "share_of_its_oxygens_on_Hf": 0.33}}, "Si_O_Si_bridges": 46, "oxygens_on_one_Si": 4, "O_O_bonds": 0}, "structure_from_the_learned_potentials": {"cell_angstrom": [10.5, 10.5, 30.0], "elements": "O O Si O O O O Si O O O Si O O O Si O Si Si O O O O O O O Si O Si Si O O O Si O O Si O Si O Si O O O O Si O O Si O Si O O O O Si O O Si O O Si Si O O Si Si O Si Si O O O O Hf O O O O O O O O O Hf Hf O Hf Hf O O Hf O Hf O O O Hf O Hf Hf O O O O O O Hf Hf O O O Hf Hf O O Hf O Hf O O Hf O O O Hf O O O O Hf Hf O Hf O O O Hf O O O O Hf Hf O O Sn O O O O O Sn Sn O O Sn O O O O O Sn O O O O Tc Tc O Sn", "tags": "100010011000011001001011001001101010111110011001111100111000010011110011221211122212221211122112112121212221221112121211222212211112221121112121111111111111111111111111111", "positions_angstrom": [[6.394, 9.056, 9.842], [10.329, 9.98, 5.403], [3.38, 1.358, 6.106], [6.757, 5.049, 8.3], [0.569, 9.189, 9.95], [6.169, 8.656, 5.603], [4.841, 9.188, 7.785], [3.436, 9.078, 11.694], [5.34, 5.317, 12.855], [3.032, 5.545, 5.178], [8.821, 7.913, 5.479], [7.364, 7.682, 6.146], [7.902, 3.769, 6.331], [8.348, 7.316, 10.092], [3.253, 1.899, 10.367], [0.332, 0.782, 6.222], [10.494, 8.426, 7.511], [4.238, 2.048, 9.095], [10.331, 9.633, 8.601], [9.469, 2.91, 8.327], [9.226, 4.436, 10.35], [4.723, 3.605, 8.927], [5.22, 6.046, 10.333], [5.353, 0.87, 9.328], [10.488, 4.592, 6.623], [1.016, 7.548, 5.212], [10.258, 3.456, 9.653], [3.54, 8.05, 5.84], [9.413, 3.357, 6.767], [5.412, 6.657, 11.875], [8.258, 2.424, 19.188], [0.295, 0.471, 7.825], [0.156, 2.375, 10.811], [10.304, 8.426, 5.881], [4.259, 7.759, 12.186], [1.853, 0.997, 5.786], [0.37, 9.106, 11.572], [6.798, 7.498, 12.145], [3.413, 1.608, 11.964], [8.165, 3.005, 12.432], [0.388, 1.63, 12.28], [9.912, 2.078, 5.899], [6.963, 6.157, 5.843], [6.704, 4.051, 10.721], [0.953, 4.429, 9.092], [3.625, 4.202, 5.944], [1.872, 6.428, 7.343], [1.882, 8.738, 12.046], [7.742, 8.492, 9.169], [3.761, 9.279, 10.107], [5.799, 4.7, 9.565], [10.465, 0.079, 12.072], [3.558, 1.579, 7.713], [3.666, 2.724, 5.255], [6.234, 3.017, 14.387], [5.062, 9.76, 9.271], [3.864, 0.059, 12.294], [4.324, 0.111, 5.639], [2.386, 6.914, 5.86], [5.187, 4.408, 6.312], [7.48, 7.823, 7.746], [8.359, 7.186, 11.715], [4.714, 9.126, 6.184], [2.556, 3.998, 7.168], [9.674, 8.097, 12.102], [8.117, 4.282, 11.491], [5.025, 3.87, 13.536], [1.96, 1.811, 12.607], [6.7, 4.818, 6.689], [1.29, 4.928, 7.579], [8.431, 5.67, 12.287], [8.752, 9.748, 8.986], [6.414, 5.837, 24.758], [1.164, 8.591, 22.997], [2.834, 3.526, 19.532], [1.156, 5.863, 22.806], [8.058, 10.098, 19.264], [6.369, 9.008, 17.309], [1.094, 7.774, 19.033], [4.668, 8.593, 22.985], [4.667, 0.618, 22.8], [6.415, 0.587, 24.753], [2.921, 2.08, 21.057], [2.912, 5.838, 24.752], [9.917, 9.711, 23.295], [8.163, 1.874, 24.39], [2.892, 4.773, 21.184], [8.163, 7.123, 24.387], [1.183, 0.947, 20.737], [8.095, 7.584, 19.111], [3.89, 1.907, 18.712], [4.664, 1.876, 24.384], [4.663, 3.341, 22.995], [4.526, 0.847, 20.654], [6.359, 10.022, 21.163], [9.914, 8.276, 24.822], [2.767, 9.08, 17.257], [8.104, 0.97, 20.675], [6.412, 8.278, 24.809], [4.658, 6.098, 20.666], [4.664, 7.128, 24.379], [6.346, 3.492, 17.304], [6.412, 3.028, 24.819], [6.965, 6.336, 16.606], [1.16, 3.339, 22.994], [9.911, 5.834, 24.758], [8.17, 8.588, 22.997], [9.702, 8.799, 19.387], [9.91, 4.458, 23.287], [9.911, 3.026, 24.815], [6.404, 7.275, 20.969], [9.842, 4.761, 21.108], [8.142, 6.203, 20.682], [2.911, 4.459, 23.287], [10.015, 10.0, 21.022], [2.918, 8.277, 24.808], [2.994, 8.711, 19.418], [9.918, 0.585, 24.766], [9.97, 3.479, 19.533], [2.894, 7.248, 20.87], [2.912, 3.027, 24.814], [2.917, 9.71, 23.283], [8.17, 0.612, 22.809], [4.665, 5.863, 22.802], [9.879, 7.295, 20.885], [1.162, 1.874, 24.386], [2.919, 0.586, 24.751], [4.122, 1.137, 16.039], [1.716, 10.424, 19.083], [4.694, 7.468, 19.132], [6.518, 3.576, 19.303], [6.414, 4.459, 23.289], [8.161, 3.334, 22.995], [1.161, 7.125, 24.386], [9.895, 2.011, 21.008], [6.206, 2.01, 20.55], [8.162, 5.862, 22.805], [1.136, 6.258, 20.698], [10.229, 3.913, 17.382], [2.925, 9.937, 21.177], [1.16, 0.616, 22.805], [6.559, 4.744, 21.053], [6.421, 9.71, 23.284], [6.354, 8.757, 19.499], [1.125, 2.4, 19.257], [4.653, 4.556, 19.302], [10.195, 0.199, 15.777], [4.066, 4.112, 14.842], [10.049, 9.352, 17.43], [2.556, 3.781, 17.31], [1.13, 4.412, 15.083], [8.197, 4.94, 18.92], [2.754, 0.662, 17.418], [8.377, 2.655, 14.34], [5.02, 7.808, 15.178], [2.189, 6.344, 16.68], [4.974, 2.865, 16.098], [7.66, 8.501, 14.898], [8.593, 4.413, 15.145], [0.603, 9.093, 15.043], [8.45, 1.086, 15.576], [1.139, 1.308, 16.487], [8.606, 5.185, 16.904], [4.652, 9.981, 19.193], [4.418, 2.763, 12.515], [10.292, 6.332, 16.796], [10.204, 2.0, 13.71], [1.264, 4.809, 16.677], [6.491, 7.931, 15.962], [1.208, 4.942, 19.213], [1.036, 8.092, 16.737]]}, "structure_after_r2SCAN": {"cell_angstrom": [10.5, 10.5, 30.0], "elements": "O O Si O O O O Si O O O Si O O O Si O Si Si O O O O O O O Si O Si Si O O O Si O O Si O Si O Si O O O O Si O O Si O Si O O O O Si O O Si O O Si Si O O Si Si O Si Si O O O O Hf O O O O O O O O O Hf Hf O Hf Hf O O Hf O Hf O O O Hf O Hf Hf O O O O O O Hf Hf O O O Hf Hf O O Hf O Hf O O Hf O O O Hf O O O O Hf Hf O Hf O O O Hf O O O O Hf Hf O O Sn O O O O O Sn Sn O O Sn O O O O O Sn O O O O Tc Tc O Sn", "tags": "100010011000011001001011001001101010111110011001111100111000010011110011221211122212221211122112112121212221221112121211222212211112221121112121111111111111111111111111111", "positions_angstrom": [[6.384, 9.073, 9.841], [10.329, 9.98, 5.403], [3.38, 1.358, 6.106], [6.757, 5.049, 8.3], [0.558, 9.214, 9.961], [6.169, 8.656, 5.603], [4.841, 9.188, 7.785], [3.433, 9.171, 11.689], [5.271, 5.417, 12.816], [3.032, 5.545, 5.178], [8.821, 7.913, 5.479], [7.364, 7.682, 6.146], [7.902, 3.769, 6.331], [8.356, 7.372, 10.085], [3.295, 1.946, 10.397], [0.332, 0.782, 6.222], [10.494, 8.426, 7.511], [4.242, 2.054, 9.09], [10.331, 9.633, 8.601], [9.469, 2.91, 8.327], [9.188, 4.509, 10.251], [4.723, 3.605, 8.927], [5.219, 6.097, 10.294], [5.373, 0.892, 9.307], [10.488, 4.592, 6.623], [1.016, 7.548, 5.212], [10.244, 3.506, 9.626], [3.54, 8.05, 5.84], [9.413, 3.357, 6.767], [5.392, 6.728, 11.83], [8.254, 3.331, 19.011], [0.295, 0.471, 7.825], [0.14, 2.475, 10.82], [10.304, 8.426, 5.881], [4.249, 7.837, 12.145], [1.853, 0.997, 5.786], [0.355, 9.186, 11.579], [6.793, 7.549, 12.144], [3.424, 1.676, 12.0], [8.23, 3.13, 12.398], [0.38, 1.702, 12.247], [9.912, 2.078, 5.899], [6.963, 6.157, 5.843], [6.67, 4.087, 10.722], [0.96, 4.453, 9.094], [3.625, 4.202, 5.944], [1.872, 6.428, 7.343], [1.876, 8.858, 12.06], [7.731, 8.527, 9.149], [3.746, 9.37, 10.102], [5.776, 4.725, 9.548], [10.418, 0.168, 12.025], [3.558, 1.579, 7.713], [3.666, 2.724, 5.255], [6.29, 3.348, 14.399], [5.064, 9.788, 9.256], [3.885, 0.13, 12.317], [4.324, 0.111, 5.639], [2.386, 6.914, 5.86], [5.187, 4.408, 6.312], [7.48, 7.823, 7.746], [8.355, 7.261, 11.696], [4.714, 9.126, 6.184], [2.556, 3.998, 7.168], [9.661, 8.171, 12.12], [8.105, 4.37, 11.406], [4.972, 4.012, 13.569], [1.945, 1.844, 12.598], [6.7, 4.818, 6.689], [1.29, 4.928, 7.579], [8.448, 5.736, 12.221], [8.748, 9.774, 8.966], [6.438, 6.752, 24.53], [1.188, 9.506, 22.77], [2.856, 4.454, 19.187], [1.179, 6.779, 22.578], [8.077, 10.991, 19.06], [6.422, 9.817, 17.096], [1.093, 8.61, 18.843], [4.692, 9.508, 22.758], [4.69, 1.533, 22.573], [6.438, 1.502, 24.526], [3.054, 2.96, 20.622], [2.935, 6.754, 24.524], [9.94, 10.626, 23.067], [8.186, 2.789, 24.163], [2.894, 5.648, 20.913], [8.187, 8.038, 24.16], [1.248, 1.832, 20.472], [8.089, 8.473, 18.892], [4.128, 3.034, 18.125], [4.688, 2.791, 24.156], [4.686, 4.257, 22.767], [4.616, 1.685, 20.483], [6.366, 10.904, 20.934], [9.938, 9.191, 24.595], [2.756, 9.715, 17.071], [8.153, 1.877, 20.449], [6.436, 9.194, 24.582], [4.656, 7.006, 20.454], [4.687, 8.043, 24.151], [6.522, 4.511, 17.08], [6.435, 3.943, 24.591], [7.078, 7.241, 16.136], [1.184, 4.254, 22.767], [9.935, 6.749, 24.53], [8.194, 9.503, 22.77], [9.693, 9.674, 19.174], [9.933, 5.373, 23.06], [9.934, 3.941, 24.588], [6.412, 8.171, 20.746], [9.863, 5.662, 20.886], [8.152, 7.098, 20.455], [2.934, 5.374, 23.06], [10.088, 10.906, 20.766], [2.941, 9.193, 24.581], [2.998, 9.564, 19.201], [9.941, 1.501, 24.539], [9.993, 4.364, 19.314], [2.894, 8.134, 20.67], [2.935, 3.942, 24.587], [2.941, 10.626, 23.056], [8.193, 1.527, 22.582], [4.689, 6.778, 22.574], [9.875, 8.193, 20.678], [1.186, 2.79, 24.159], [2.942, 1.502, 24.524], [4.543, 1.481, 15.966], [1.879, 11.352, 18.81], [4.702, 8.385, 18.935], [6.516, 4.491, 19.14], [6.438, 5.374, 23.061], [8.184, 4.25, 22.767], [1.184, 8.04, 24.159], [9.946, 2.902, 20.778], [6.228, 2.907, 20.362], [8.185, 6.777, 22.578], [1.129, 7.126, 20.463], [10.117, 4.636, 17.148], [2.946, 10.838, 20.963], [1.183, 1.531, 22.578], [6.563, 5.637, 20.857], [6.444, 10.626, 23.056], [6.373, 9.636, 19.261], [1.154, 3.29, 19.03], [4.683, 5.51, 19.053], [10.337, 0.959, 15.501], [4.065, 4.313, 14.893], [10.115, 10.175, 17.247], [2.373, 4.602, 17.049], [0.936, 5.077, 14.804], [8.168, 5.838, 18.718], [2.93, 1.272, 17.071], [8.358, 3.177, 14.325], [5.267, 8.895, 14.747], [2.031, 7.089, 16.253], [5.131, 3.329, 16.24], [7.902, 9.608, 14.746], [8.594, 5.049, 14.862], [0.606, 9.751, 14.848], [8.619, 1.919, 15.829], [1.383, 1.991, 16.138], [8.4, 5.798, 16.635], [4.648, 10.923, 18.928], [4.392, 2.831, 12.614], [10.142, 7.026, 16.593], [10.179, 2.114, 13.679], [1.093, 5.557, 16.376], [6.67, 8.9, 15.646], [1.179, 5.822, 18.956], [0.966, 8.796, 16.56]]}, "run_times": ["melt and quench of 2 cells with the learned potential PET-MAD, 64 runs (171 atoms): 4,347 to 7,940 s each on 4 vCPUs (AMD EPYC).", "r²SCAN relaxation, 126 runs (171 atoms): 133 to 1,594 s each on 16 vCPUs (AMD EPYC, Intel Xeon).", "HSE06 single point, 4 runs (171 atoms): 742 to 1,314 s each on 16 vCPUs (AMD EPYC)."]}